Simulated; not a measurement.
{"formula": "LaFe2Br8", "space_group": "Cm", "property": "orbital make-up of the electronic states", "method": {"name": "r²SCAN+U+rVV10 (U = 2.5 eV on Fe), with Löwdin's projections of the states", "program": "our DFT code", "known_error": "In our tests on eleven compounds of Cr to Ni, VASP's U, which acts on other orbitals than our DFT code's, gave the d states 1 to 9 points more of the valence edge, in one made the lowest empty state another band's, and moved the d states' centre up by up to 0.4 eV and the anion's p down by up to 0.6 in the five where those were compared, while another choice of orbitals often changes a share by 10 to 60% of itself."}, "notes": ["Our DFT code projects the states on free atoms' orbitals, made orthogonal by Löwdin's method, and our own script averages over energy, so counts and shares are approximate.", "A shell's centre is the mean energy of the middle 80% of its filled states, over all its element's atoms, and its marks are the means around their 10% and 90% points. Its count includes its share of the bonds, so a formally empty shell has one too.", "Energies are from the valence-band top, and states are counted down to −12 eV, or −17 for La 5d and Br 4p. A shell may have gaps between its marks, so its centre is a mean and needn't be a level. Weight in a distant band can pull a mark far out, and the centre too.", "The U lowers the filled states of the shell that it acts on and raises the empty ones, so these figures depend on its size.", "The shares of the highest filled and the lowest empty state are means over any states that are degenerate with them. Those within 0.3 eV can differ, since a flatter band nearby can outweigh that state.", "The rest of the states lies in shells that aren't named, such as most elements' outer s, or in no orbital, as between the atoms. Most metals' empty p shells aren't projected on, so their neighbours' counts and shares take in part of that weight.", "The d shell of La is wide enough to take in part of the neighbours' states, so its weight in the filled states can be too high.", "The f shell of La is empty in the free atom, so its count is mixed in from other states, and its weight in the filled states depends much on the projection.", "These states are calculated without spin–orbit coupling, which would split Br 4p.", "The remaining notes are on the crystal's structure and ground state.", "In our tests on five chlorides and bromides, the gap in r²SCAN with a U was up to 1.5 eV too narrow.", "r²SCAN+U+rVV10 can choose the wrong magnetic order, or give one to a crystal that really has none.", "With a U, an order of the d orbitals can distort a crystal far more than it really does."], "caution": "The crystal's structure or ground state is in some doubt; see the notes after the results.", "values": {"filled_shells": {"La 5d": {"electrons_per_atom": 1.6, "centre_eV": null, "lower_mark_eV": null, "upper_mark_eV": -1.4}, "La 4f": {"electrons_per_atom": 0.2, "centre_eV": -1.71, "lower_mark_eV": -3.0, "upper_mark_eV": -0.8}, "Fe 3d": {"electrons_per_atom": 6.1, "centre_eV": -4.84, "lower_mark_eV": -7.0, "upper_mark_eV": -1.0}, "Br 4p": {"electrons_per_atom": 5.4, "centre_eV": -2.14, "lower_mark_eV": -3.7, "upper_mark_eV": -0.8}}, "shares_within_0.3_eV_of_the_valence_band_top_percent": {"Fe 3d": 67, "Br 4p": 27, "La 5d": 3, "La 4f": 1, "the rest": 2}, "shares_within_0.3_eV_of_the_conduction_band_bottom_percent": {"Fe 3d": 76, "Br 4p": 20, "La 5d": 1, "La 4f": 1, "the rest": 2}, "shares_of_the_highest_filled_state_percent": {"Fe 3d": 67, "Br 4p": 28, "La 5d": 2, "La 4f": 1, "the rest": 2}, "shares_of_the_lowest_empty_state_percent": {"Fe 3d": 74, "Br 4p": 21, "La 5d": 1, "La 4f": 1, "the rest": 2}}, "structure": {"cell": {"a": 13.937, "b": 7.876, "c": 6.675, "beta": 95.21}, "sites": [["La", "2a", 0, 0, 0], ["Fe", "2a", 0.184, 0, 0.6555], ["Fe", "2a", 0.8086, 0, 0.3871], ["Br", "2a", 0.171, 0, 0.2811], ["Br", "2a", 0.3449, 0, 0.794], ["Br", "2a", 0.6514, 0, 0.2523], ["Br", "2a", 0.8091, 0, 0.7441], ["Br", "4b", 0.0828, 0.2468, 0.7506], ["Br", "4b", 0.3974, 0.2641, 0.2755]], "relaxed_in": "r²SCAN+U+rVV10 (U = 2.5 eV on Fe)", "starting_structure": "a calculated one from the Alexandria database"}, "ground_state": {"method": "r²SCAN+U+rVV10", "program": "our DFT code", "energy_above_hull_meV_per_atom": 126, "magnetic_order": "antiferromagnetic"}, "notes_on_the_results": {"notes": ["Part of La 5d lies far down, among the s bands, which pull its lower mark down to −13.9 eV, and can pull its centre too, which comes out at −3.77 eV, so neither is given as a value.", "The remaining notes are on the crystal's structure and ground state.", "The crystal's relaxation began in space group C2/m with 11 atoms in the primitive cell, and didn't keep that symmetry.", "The electrons with a U may settle in several states, and this is the lowest that a search found in this cell."]}, "run_times": {"this_property": ["Our DFT code, r²SCAN+U+rVV10 single point with density of states (22 atoms, 48 k-points, 252-point k-mesh for the density of states, spin-polarised): 4.5 min on 16 vCPUs (Intel Xeon)."]}}